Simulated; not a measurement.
{"formula": "La3MoO7", "space_group": "Cmcm", "property": "band gap and magnetic moments under pressure", "method": {"name": "r²SCAN+U (U = 2.7 eV on Mo), from cells of slightly less and more volume with the shape and atoms relaxed, at 0 K", "program": "dft", "known_error": "In our tests of r²SCAN on nine mostly stiff crystals without moments, the gap's dE/d ln V was on average 1.0 eV from the measured one and its dE/dP 7 meV per GPa, though a soft crystal's error per GPa can be many times that, and those tests say nothing of a magnet's slopes."}, "notes": ["The remaining notes are on the crystal's structure and ground state.", "The gap in r²SCAN+U may be too narrow, but a U on Mo or W can also open a gap in a crystal that is really a metal.", "r²SCAN+U can choose the wrong magnetic order, or give one to a crystal that really has none.", "A U can give moments to a compound with one d electron that really has none, as it does the metal SrVO₃, and VO₂, whose ions really pair."], "caution": "Some of these results are doubtful; see the notes after them.", "structure": {"cell": {"a": 7.719, "b": 10.992, "c": 7.814}, "sites": [["La", "4a", 0, 0, 0], ["La", "8g", 0.2332, 0.2674, 0.25], ["Mo", "4b", 0, 0.5, 0], ["O", "4c", 0, 0.133, 0.25], ["O", "4c", 0, 0.4411, 0.25], ["O", "4c", 0, 0.871, 0.25], ["O", "16h", 0.189, 0.3812, 0.527]], "relaxed_in": "r²SCAN+U (U = 2.7 eV on Mo)", "starting_structure": "a calculated one from the Alexandria database"}, "values": {"gap_slope_with_pressure_meV_per_GPa": -6.0, "gap_slope_with_log_volume_eV": 0.89, "least_direct_gap_slope_with_log_volume_eV": 0.81, "log_moment_slope_with_log_volume": 0.24, "hydrostatic_bulk_modulus_GPa": 149}, "ground_state": {"method": "r²SCAN+U", "program": "dft", "energy_above_hull_meV_per_atom": 19, "band_gap_eV": 1.18, "magnetic_order": "antiferromagnetic"}, "notes_on_the_results": {"notes": ["With 2% less and more volume (steps of 0.02 in ln V), and the shape and atoms relaxed, in the same magnetic order, the pressure changes by +3.12 and −2.86 GPa, which is a bulk modulus of 149 GPa. Each 1% of volume changes a by 0.44%, b by 0.29% and c by 0.27%.", "The r²SCAN+U gap changes by −18 meV when squeezed and by +17 meV when stretched, so dE/d ln V is 0.89 eV and dE/dP is −6.0 meV per GPa.", "The least direct gap changes by −18 meV when squeezed and by +15 meV when stretched, so its dE/d ln V is 0.81 eV and its dE/dP is −5.4 meV per GPa.", "The integral of the spin density's size, which is 0.10 μB per atom, changes by −0.47% when squeezed and by +0.47% when stretched, so d ln m/d ln V is 0.24.", "Its elastic constants didn't settle whether the structure is mechanically stable, and these results are for it with its symmetry kept.", "A slope of under 1 eV in the volume is within the method's error, so even its sign is unsure.", "The remaining notes are on the crystal's structure and ground state.", "The crystal lies 19 meV per atom above another structure of this formula, one from the Materials Project in space group P2_12_12_1."]}, "run_times": {"this_property": ["r²SCAN+U relaxation in a fixed cell, 6 runs (44 atoms, 72 k-points, spin-polarised): from 50 s (2 steps) to 2.1 min (4 steps) on 16 vCPUs (AMD EPYC), summing to 9.1 min.", "r²SCAN+U single point with band energies, 3 runs (44 atoms, 72 k-points, spin-polarised): from 77 s (bands at 34 k-points) to 98 s (bands at 43 k-points) on 16 vCPUs (AMD EPYC), summing to 4.3 min.", "Together these used 3.6 vCPU-hours."]}}